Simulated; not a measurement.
{"formula": "AgMg2AlSe4", "space_group": "I-42m", "property": "point defect", "of": {"defect": "Al on Mg's site"}, "method": {"name": "DD-RSH-CAM supercell at one k-point, with the atoms held where r²SCAN+rVV10 left them after a search in PBEsol, and corrected for its size", "program": "VASP 6.6.1, with our DFT code for the band gap and the permittivities, and pydefect 0.10.1 for the correction", "known_error": "This sort of defect wasn't checked systematically, but donors' levels deeper than 0.1 eV were 0.4 eV from measured ones on average, and anion vacancies' 0.2 eV."}, "notes": ["Charges from +1 to −1 were calculated, in a supercell of 48 atoms whose images lie 11.0 Å apart. There, at one mean-value k-point, away from Γ, VASP relaxed ten defect structures with PBEsol, and then, with r²SCAN+rVV10, the best at each charge that the defect held. A relaxation stops, often at its first step in the second functional, once it is predicted to gain under 4 meV more in the first or 8 meV in the second, and that gain is counted. One that runs out of steps may have up to 50 meV left. The size correction (after Kumagai and Oba) uses a static permittivity of 7.2 to 7.4 by axis.", "Only the nearest neighbours are listed, so longer bonds may be left out.", "The remaining notes are on the crystal's structure and ground state.", "r²SCAN+rVV10 puts Cu's and Ag's filled d levels too high, so such a compound's gap is typically 0.6 to 1.1 eV too narrow, and can close."], "caution": "Some of these results are doubtful; see the notes after them.", "structure": {"cell": {"a": 5.972, "c": 11.287}, "sites": [["Ag", "2a", 0, 0, 0], ["Mg", "4d", 0, 0.5, 0.25], ["Al", "2b", 0, 0, 0.5], ["Se", "8i", 0.2305, 0.2305, 0.3775]], "relaxed_in": "r²SCAN+rVV10", "starting_structure": "a calculated one from the Alexandria database"}, "values": {"host_band_gap_eV": 3.7, "stable_charges": [1, -1], "further_charges_may_be_stable": true, "transition_levels": [{"charges": "+1/-1", "above_valence_band_eV": 3.6, "below_conduction_band_eV": 0.09}]}, "ground_state": {"method": "r²SCAN+rVV10", "program": "our DFT code", "energy_above_hull_meV_per_atom": 10, "magnetic_order": "none"}, "notes_on_the_results": {"notes": ["VASP then ran DD-RSH-CAM on three of the defect's structures and on the perfect cell, with the atoms held. Those are the states that were stable in r²SCAN or might become so, and the hybrid hasn't tested any other charge. The valence-band top is the perfect cell's highest level, moved by r²SCAN's step from its k-point to the true top, and the gap of 3.7 eV is DD-RSH-CAM's by our DFT code. DD-RSH-CAM's share of exact exchange falls from 100% at short range to 20% at long range, which is the inverse of the crystal's electronic permittivity, and is half way between at 0.4 Å.", "As the Fermi level rises through the gap, the defect's charge goes from +1 to −1. (+1/−1) lies 3.60 eV above the valence-band top and 0.09 eV below the conduction-band bottom. It takes more than one electron at once, but there the charge 0 lies 0.04 eV higher by a hydrogen-like estimate, so near that a negative U isn't shown.", "Counting from the valence-band top, the study from r²SCAN+rVV10's energies, in HSE06's gap of 2.9 eV, has (+1/0) shallow, about 0.05 eV from the conduction-band bottom by a hydrogen-like model; (0/−1) at 2.90 eV. That puts (0/−1) 0.01 eV below HSE06's conduction-band bottom.", "At a charge of +1, it has 4 Se at 2.42 Å, where Mg had 4 Se at 2.56 Å. At a charge of −1, it has 1 Ag at 2.46 Å and 3 Se at 2.47 Å, where Mg had 4 Se at 2.56 Å (of which 1 Se is now 3.32 Å away), and lies 1.1 Å off the site, and one Ag atom has moved 1.3 Å off its site.", "A charge of 0 came out stable in r²SCAN, and here its energy is only an estimate, so the level that skips it may be false.", "The level (+1/−1) lies so near the conduction-band bottom that the charge −1 may not be stable."]}, "run_times": {"this_property": ["Our DFT code, r²SCAN DFPT permittivity and Born charges with their ground state (8 atoms, 75 k-points, further k-points of its own for the field's response): 30 s on 4 vCPUs (Intel Xeon Platinum 8488C).", "Our DFT code, RPA@r²SCAN dielectric matrix at one q-point with its ground state (8 atoms, 4 k-points, 840 empty bands, 150 eV screening cutoff): 21 s on 16 vCPUs (AMD EPYC).", "Our DFT code, DD-RSH-CAM single point (8 atoms, 75 k-points): 43 s on 16 vCPUs (AMD EPYC).", "Our DFT code, DD-RSH-CAM's screened stand-in single point with band energies (8 atoms, 75 k-points, bands at 1 k-point): 55 s on 16 vCPUs (AMD EPYC).", "Our DFT code, r²SCAN single point, 2 runs (8 atoms): 6 s (75 k-points) and 15 s (200 k-points) on 4 vCPUs (Intel Xeon).", "Our DFT code, r²SCAN single point with band energies, 3 runs (8 atoms): from 6 s (75 k-points, bands at 10 k-points) to 13 s (75 k-points, bands at 50 k-points) on 4 vCPUs (Intel Xeon), summing to 28 s.", "Our DFT code, HSE06 single point with band energies (8 atoms, 75 k-points, bands at 1 k-point): 47 s on 16 vCPUs (AMD EPYC).", "Our DFT code, r²SCAN DFPT Γ-point phonons, permittivity and Born charges with their ground state (8 atoms, 75 k-points, further k-points of its own for the field's response): 67 s on 4 vCPUs (Intel Xeon 6975P-C).", "pydefect, finite-size charge corrections, 14 runs: 2 to 4 s each on 4 vCPUs, summing to 37 s.", "Its runs, timed or not, include those on the perfect crystal, and the semilocal search for the defect's structures."]}}